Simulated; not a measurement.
{"formula": "CuInTi4Se8", "space_group": "R3m", "property": "electric field gradients and quadrupole couplings", "method": {"name": "r²SCAN", "program": "dft", "known_error": "In our tests on 74 crystals, none a known magnet or with a U, 83 quadrupole couplings lay typically 10% from the measured ones, but small ones can be far off, and in four salts with nearly degenerate d orbitals Fe's Mössbauer splittings were mostly 1.6 to 3 times too large."}, "notes": ["The gradients are for atoms at rest. Vzz is the tensor's principal value of largest size. A coupling is the size of eQVzz/h, for the isotope's tabulated quadrupole moment Q (Stone, IAEA, INDC(NDS)-0833, 2021). A site's number counts its element's sites in the structure's order.", "Spin–orbit coupling is left out, which can move the gradients at and beside In. In our tests it moved some heavy elements' by next to nothing, and Bi's in Bi₂Se₃ by over half.", "The gradients are those of the magnetic state, whose order, uneven filling of the orbitals or slight distortion can give a site a gradient or an asymmetry that the structure's symmetry forbids. Where it makes a site's atoms differ, the largest is given. An NQR line leaves out the hyperfine field of that order, which would split it.", "The remaining notes are on the crystal's structure and ground state.", "r²SCAN can choose the wrong magnetic order, or give one to a crystal that really has none."], "caution": "The crystal's structure or ground state is in some doubt; see the notes after the results.", "structure": {"cell": {"a": 7.582, "c": 18.771}, "sites": [["Cu", "3a", 0, 0, 0], ["In", "3a", 0, 0, 0.2538], ["Ti", "3a", 0, 0, 0.6247], ["Ti", "9b", 0.1881, 0.8119, 0.4528], ["Se", "3a", 0, 0, 0.3904], ["Se", "3a", 0, 0, 0.8734], ["Se", "9b", 0.1613, 0.8387, 0.7044], ["Se", "9b", 0.1811, 0.8189, 0.1988]], "relaxed_in": "r²SCAN", "starting_structure": "a calculated one from the Open Quantum Materials Database"}, "values": {"sites": {"Cu": {"Vzz_1e21_V_per_m2": 0.39, "asymmetry": 0.0, "Vzz_axis": "along c (towards a neighbouring Se)", "isotope": "63Cu", "quadrupole_coupling_size_MHz": 2.09, "highest_NQR_line_MHz": 1.05}, "In": {"Vzz_1e21_V_per_m2": -4.02, "asymmetry": 0.0, "isotope": "115In", "quadrupole_coupling_size_MHz": 75.1, "highest_NQR_line_MHz": 12.5}, "Ti1": {"Vzz_1e21_V_per_m2": -5.2, "asymmetry": 0.0, "isotope": "49Ti", "quadrupole_coupling_size_MHz": 31.1, "highest_NQR_line_MHz": 6.66}, "Ti2": {"Vzz_1e21_V_per_m2": -3.51, "asymmetry": 0.18, "isotope": "49Ti", "quadrupole_coupling_size_MHz": 21.0, "highest_NQR_line_MHz": 4.48}, "Se1": {"Vzz_1e21_V_per_m2": 18.8, "asymmetry": 0.0}, "Se2": {"Vzz_1e21_V_per_m2": 3.15, "asymmetry": 0.0}, "Se3": {"Vzz_1e21_V_per_m2": 3.25, "asymmetry": 0.53}, "Se4": {"Vzz_1e21_V_per_m2": 14.7, "asymmetry": 0.11}}}, "ground_state": {"method": "r²SCAN", "program": "dft", "energy_above_hull_meV_per_atom": 12, "magnetic_order": "antiferromagnetic"}, "notes_on_the_results": {"notes": ["By Löwdin's projections, Cu's d orbitals hold 9.78 electrons, and dxy + dx²−y² − (dxz + dyz)/2 − dz² is −0.01, with z along the axis of Vzz. These counts move charge from anions to cations, so they compare only between sites with like neighbours, and to about 0.03 electron. A positive imbalance makes Vzz more positive, but uneven p orbitals, which aren't counted, often outweigh it.", "The remaining notes are on the crystal's structure and ground state.", "The crystal's relaxation began in space group F-43m with 14 atoms in the primitive cell, and didn't keep that symmetry.", "Without a U, the gap in r²SCAN of a compound with moments on an open d shell can be several times too narrow."]}, "run_times": {"this_property": ["r²SCAN single point with electric field gradients (28 atoms, 64 k-points, spin-polarised): 38 s on 16 vCPUs (AMD EPYC).", "r²SCAN single point (28 atoms, 64 k-points, spin-polarised): 52 s on 16 vCPUs (AMD EPYC).", "Together these used 24 vCPU-minutes."]}}